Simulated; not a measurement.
{"material": "amorphous Sb₂₄Ge₆Se₇₀", "nominal_atomic_percent": {"Ge": 6.0, "Sb": 24.0, "Se": 70.0}, "how_its_cells_were_made": "A learned potential (a NEP) cooled 6 melts of about 100 atoms (starting temperature 1200 K) at 0.7 K/ps, under 0.3 GPa, and another, PET-MAD, annealed them. VASP, in r²SCAN+rVV10 without spin, then relaxed each glass's atoms and volume at 0 K. The melts were cooled under a load, which was chosen to bring six trial glasses near their measured densities. So fast a quench leaves more disorder than a real glass has, and the composition may really crystallise or unmix.", "cell": "Number 2 of 6. One cell's values scatter about the glass's.", "atoms_in_the_cell": {"Ge": 6, "Sb": 24, "Se": 70}, "structure": {"method": "A learned potential's quench, last relaxed in r²SCAN+rVV10 by our DFT code.", "cubic_cell_side_angstrom": 14.499, "positions_angstrom": {"Ge": [[1.0, 0.76, 8.85], [11.21, 3.08, 11.42], [10.41, 10.96, 4.59], [0.27, 9.94, 11.62], [9.5, 12.24, 14.15], [3.99, 5.74, 8.19]], "Sb": [[13.25, 8.85, 4.11], [3.52, 13.63, 6.69], [5.36, 0.95, 0.36], [4.72, 7.81, 3.62], [11.53, 5.62, 7.25], [14.33, 3.27, 6.7], [8.96, 8.64, 6.62], [0.63, 13.18, 12.58], [10.25, 7.03, 2.15], [6.86, 11.01, 11.9], [3.27, 4.12, 4.69], [7.01, 5.48, 1.34], [6.73, 7.27, 9.91], [10.57, 10.95, 11.15], [2.04, 10.19, 5.65], [7.9, 3.63, 10.14], [2.14, 2.6, 1.32], [10.91, 1.22, 0.24], [0.92, 6.16, 2.22], [12.41, 4.65, 0.48], [10.39, 6.45, 11.82], [1.62, 13.45, 3.18], [2.42, 8.81, 14.13], [0.39, 6.5, 9.38]], "Se": [[7.07, 1.71, 13.08], [8.41, 9.95, 10.05], [3.25, 6.69, 0.92], [9.9, 6.53, 5.36], [9.61, 4.13, 12.81], [11.81, 3.33, 6.07], [2.36, 11.59, 7.8], [14.33, 13.36, 9.9], [7.67, 7.93, 1.26], [9.3, 4.56, 2.03], [7.75, 12.13, 1.3], [0.21, 2.5, 10.34], [4.77, 13.09, 13.58], [12.75, 1.83, 2.08], [3.27, 0.39, 9.08], [6.12, 5.66, 3.83], [0.43, 4.87, 14.37], [3.5, 11.79, 4.19], [10.01, 2.13, 9.6], [0.41, 8.71, 2.1], [2.6, 7.62, 8.52], [8.18, 10.15, 4.65], [5.95, 6.35, 6.93], [12.1, 14.17, 9.95], [6.73, 13.61, 4.92], [6.61, 3.22, 7.88], [5.44, 12.46, 10.27], [11.23, 12.55, 8.4], [1.71, 4.3, 10.29], [0.59, 7.78, 12.48], [6.53, 5.22, 13.27], [10.84, 13.3, 4.73], [3.07, 3.75, 7.26], [12.52, 1.55, 12.72], [0.78, 3.32, 4.27], [4.11, 11.81, 0.87], [5.58, 3.15, 1.84], [8.07, 2.53, 6.15], [5.97, 12.77, 6.99], [11.26, 9.93, 6.57], [8.99, 5.89, 9.31], [10.03, 10.0, 13.58], [2.22, 11.34, 11.66], [4.99, 5.25, 10.3], [0.03, 0.6, 6.72], [13.39, 11.31, 13.03], [3.57, 0.64, 2.72], [8.91, 13.24, 12.12], [6.62, 14.41, 9.71], [4.8, 9.45, 10.95], [4.51, 8.1, 12.85], [7.55, 7.21, 12.51], [11.4, 13.25, 0.71], [12.51, 5.45, 2.95], [1.73, 12.09, 0.94], [11.84, 8.67, 10.14], [5.51, 8.55, 6.14], [14.24, 11.14, 4.96], [11.69, 7.13, 14.33], [13.81, 9.78, 9.43], [6.42, 1.45, 4.89], [7.48, 14.38, 1.81], [11.54, 10.18, 2.65], [0.14, 0.83, 1.08], [5.71, 1.5, 11.19], [14.03, 6.41, 6.8], [2.64, 6.67, 4.77], [12.5, 4.99, 10.88], [9.83, 13.6, 6.83], [3.14, 1.88, 13.58]]}}, "density": {"method": "The volume that VASP's r²SCAN+rVV10 gave after the learned potential's quench.", "known_error": "It was about 4% under the measured density in 32 chalcogenide glasses and films.", "g_per_cm3": 4.84}, "thermal_conductivity": {"method": "Calculated by the harmonic theory of Allen and Feldman, in r²SCAN+rVV10 without spin, by our plane-wave PAW DFT code. That relaxed the cell's atoms again at its volume, to 0.003 eV/Å, and found its force constants by perturbation theory, at 300 eV and Γ. They were interpolated to 4×4×4 wavevectors. The long-ranged forces of the Born charges are left out in this cell, where the filled and empty levels at that k-point, which may be a defect's, lie within 0.5 eV, and the levels there are smeared by 0.05 eV. A mode's diffusivity sums its couplings to the others by the heat flux, and we gave that sum's delta function a Gaussian's standard deviation of 0.34 meV, which is four spacings of the lower half of the modes. The modes have Bose–Einstein statistics, and the structure is frozen at every temperature. Anharmonicity, the long free paths of sound waves, any electrons' heat and a film's interfaces are left out.", "known_error": "It usually reads low, and it failed its check on changes. For about 35 chalcogenide glasses and films at room temperature, it gave a median of about 0.75 of the measured value, and 0.6 to 1.15 for eight in ten. Most bulk selenides read about 0.7, as did Ge₂Sb₂Te₅, the best-measured film, while one laboratory's films and two Te-rich glasses mostly read high. It followed the changes among bulk Ge–Ga–Se glasses, but among like tellurides it did worse than assuming none. Other temperatures are unchecked, and many such glasses soften or crystallise below 600 K.", "cautions": ["Some of these results are doubtful; see the notes after them."], "at_300_k_w_per_m_k": 0.146, "along_x_y_and_z_at_300_k_w_per_m_k": [0.168, 0.136, 0.134], "by_temperature_w_per_m_k": {"100 K": 0.134, "150 K": 0.141, "200 K": 0.144, "250 K": 0.145, "300 K": 0.146, "400 K": 0.147, "500 K": 0.147, "600 K": 0.147}, "notes_on_the_results": {"cautions": ["In this cell, some interpolated modes away from Γ are imaginary, and are left out."]}}, "run_times": ["r²SCAN+rVV10 relaxation, perturbation theory and Allen–Feldman sums in our DFT code (100 atoms): 1,328 s on 16 vCPUs (AMD EPYC)."]}